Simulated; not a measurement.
{"material": "amorphous SiO₂/largely crystalline HfO₂ with an oxide layer of 75% Ti and 25% Hg", "family": "dipole layers between amorphous silica and largely crystalline hafnia", "design": {"dopant": "Ti", "codopant": "Hg", "share": 25}, "added_cations_1e14_per_cm2": {"Hg": 1.81, "Ti": 5.44}, "method": "Learned potentials made this structure. NEP89 quenched the two films, and PET-MAD relaxed them, and then, with every mass set to 25 u, melted the middle of the stack at 5000 K, held it at 3200 K for 4.5 ps, cooled it to 1400 K in 9 ps and then to 100 K, and relaxed it. r²SCAN at 500 eV (PAW, Γ point, dipole correction) then relaxed it for up to 12 steps, towards 0.12 eV/Å. Atoms tagged 0 stayed where the potentials put them, and those tagged 2 moved as one body. The undoped stacks' and crystalline oxides' values were calculated beforehand in the DFT code, with the same PAW files. A threshold shift is the vacuum step of a blank, which is the same stack with a layer of HfO₂, less this stack's.", "check_against_measurements": "This method missed its check: for six elements, differences between mean shifts were 0.32 V off, where 0.25 was allowed and predicting no change gives 0.44. That supports a large change's direction, and not its size. The other quantities are unchecked. No measured shift was compared for Hg. Measured with Ti alone, in other stacks: about +0.25 V for 1 nm of its oxide (Maeng et al., Applied Physics Letters 96, 082905, 2010).", "limits": "There is no silicon channel, gate metal or fixed charge, and the layer was put at the interface by hand. The potentials have no explicit long-range electrostatics. PET-MAD's energies favour large dipoles more than r²SCAN's do, so it probably exaggerates differences between layers. The slab's free faces can set its gap. The melt's height is fixed by an assumed volume for each oxide, which the added thickness mostly repeats.", "note": "This is one small glass. Its step scatters from glass to glass by 0.6 to 1.2 V, depending on the layer, so only the mean of many is a prediction. A state's shares are as the DFT code divides it among the atoms, and another division would give other shares.", "zero_of_the_shifts": "The blank only adds HfO₂ to HfO₂, which should shift nothing, yet its vacuum step lies 0.26 ± 0.05 V from that of the stack with no layer, for an unknown cause. So the zero of these shifts is unsure by about that much, and those from the blank were mostly more negative than the measured ones.", "threshold_shift_of_all_cells_V": {"mean": -0.39, "standard_error": 0.068, "cells": 112, "mean_from_the_stack_with_no_layer": -0.12}, "r2SCAN": {"vacuum_step_hafnia_less_silica_eV": -1.051, "slab_gap_eV": 2.524, "highest_filled_state_shares": {"O": 0.93, "Si": 0.0, "Hf": 0.04, "Ti": 0.02, "Hg": 0.0}, "lowest_empty_state_shares": {"O": 0.41, "Si": 0.01, "Hf": 0.04, "Ti": 0.15, "Hg": 0.4}, "threshold_shift_V": 0.044, "largest_force_left_eV_per_angstrom": 0.106, "dopants": {"Hg": {"effective_coordination_number": 3.44, "oxygen_bond_angstrom": 2.167, "share_of_its_oxygens_on_Si": 0.33, "share_of_its_oxygens_on_Hf": 0.5}, "Ti": {"effective_coordination_number": 4.77, "oxygen_bond_angstrom": 1.888, "share_of_its_oxygens_on_Si": 0.35, "share_of_its_oxygens_on_Hf": 0.52}}, "Si_O_Si_bridges": 41, "oxygens_on_one_Si": 14, "O_O_bonds": 0}, "structure_from_the_learned_potentials": {"cell_angstrom": [10.5, 10.5, 29.0], "elements": "O Si O Si O O O O O O Si O Si O O O O Si O Si O O O Si O O Si O O O O Si Si Si O O Si O Si O O O O O O O Si Si Si O Si O Si Si O Si O O O O Si O Si Si O O O O O O Si O O Hf O O Hf Hf Hf Hf O Hf O O Hf O Hf Hf Hf Hf O Hf O O O Hf O O Hf Hf O O O O O O O O O O O Hf Hf O O O O O Hf O Hf Hf O Hf Hf O O O Hf O O O O O O O Hf O O O O O O O Ti O Hg O O O Ti O O O O O Ti O Ti O O O O Ti Hg Ti", "tags": "0111001110100100101001000110011000001110001100011101000001111011111110112112122221121222211112211221122221221212112122212112111222211211111212111111111111111111111111", "positions_angstrom": [[3.092, 1.121, 7.596], [0.604, 7.704, 11.863], [5.592, 5.825, 9.403], [5.717, 8.907, 10.687], [2.183, 6.984, 5.805], [3.866, 6.94, 7.846], [1.773, 2.413, 9.323], [10.375, 7.254, 10.478], [3.236, 0.249, 11.897], [9.058, 6.115, 8.514], [2.826, 9.631, 10.777], [5.565, 9.463, 7.438], [1.804, 0.98, 8.562], [0.638, 4.815, 9.72], [3.583, 2.873, 5.782], [0.832, 9.074, 6.443], [7.648, 3.905, 10.489], [8.568, 6.41, 7.004], [1.912, 10.268, 9.609], [7.041, 9.083, 7.999], [3.903, 4.361, 8.079], [0.835, 6.352, 12.686], [1.005, 6.893, 8.117], [4.42, 4.039, 6.565], [9.868, 6.897, 6.114], [5.651, 7.497, 11.524], [3.604, 8.685, 15.831], [9.535, 0.22, 5.435], [8.294, 2.97, 8.065], [0.424, 0.889, 13.567], [4.215, 9.111, 10.118], [8.001, 0.454, 5.968], [0.483, 0.132, 6.17], [3.167, 1.306, 5.991], [6.786, 10.088, 5.23], [8.024, 4.979, 6.381], [3.937, 5.744, 16.381], [5.781, 4.901, 11.998], [7.038, 3.847, 11.992], [7.524, 7.674, 7.246], [7.779, 2.079, 5.79], [0.487, 0.898, 7.617], [6.891, 8.833, 9.575], [8.184, 4.253, 13.055], [7.997, 10.326, 7.497], [5.934, 3.531, 6.772], [3.774, 6.914, 6.201], [8.328, 2.69, 9.648], [7.17, 0.911, 11.629], [2.009, 8.452, 11.496], [7.532, 3.424, 6.713], [3.12, 4.645, 15.466], [3.947, 5.738, 8.952], [5.308, 9.598, 5.841], [4.627, 8.132, 5.489], [0.841, 7.464, 6.593], [4.285, 0.281, 5.423], [9.844, 2.555, 10.172], [6.078, 10.206, 11.583], [10.129, 8.743, 12.643], [0.78, 3.282, 10.236], [4.343, 5.45, 5.737], [0.008, 6.243, 9.237], [5.218, 6.022, 10.964], [7.572, 1.318, 10.097], [0.159, 3.703, 14.149], [5.562, 0.255, 14.12], [3.546, 5.872, 10.554], [2.331, 8.726, 16.812], [1.712, 0.873, 5.358], [9.09, 4.216, 14.414], [6.546, 2.302, 12.263], [3.694, 3.143, 21.763], [6.466, 4.836, 18.368], [10.35, 4.893, 19.873], [8.894, 8.39, 23.718], [1.187, 4.787, 18.37], [10.191, 3.139, 23.346], [2.28, 8.391, 22.245], [4.943, 3.139, 23.347], [6.415, 10.139, 21.956], [6.825, 8.449, 18.237], [2.364, 1.493, 20.119], [8.944, 6.638, 21.76], [9.662, 9.868, 19.702], [8.894, 1.392, 23.718], [10.191, 6.638, 23.346], [10.192, 10.138, 23.347], [7.528, 1.389, 22.242], [9.171, 7.218, 16.331], [5.504, 9.86, 18.862], [3.852, 3.118, 19.656], [2.436, 3.154, 18.135], [8.943, 10.138, 21.76], [3.645, 8.392, 23.721], [6.406, 1.28, 18.744], [5.019, 9.29, 16.328], [3.645, 4.896, 23.722], [2.279, 4.892, 22.246], [3.821, 6.553, 19.644], [8.146, 0.066, 18.26], [0.835, 4.889, 23.768], [3.645, 1.392, 23.72], [8.895, 4.891, 23.718], [1.166, 6.641, 21.957], [0.04, 6.211, 17.583], [8.945, 3.139, 21.759], [6.088, 8.388, 23.766], [10.251, 1.406, 19.745], [6.416, 3.139, 21.957], [7.789, 4.872, 20.038], [4.942, 10.138, 23.347], [8.721, 1.584, 16.641], [10.484, 8.145, 20.275], [6.087, 1.389, 23.768], [6.572, 1.091, 16.599], [1.166, 3.139, 21.958], [1.166, 10.141, 21.958], [7.529, 4.889, 22.242], [7.664, 1.663, 20.222], [2.278, 1.39, 22.246], [9.34, 6.694, 19.614], [2.478, 4.934, 20.073], [7.528, 8.39, 22.243], [3.546, 10.301, 19.498], [10.479, 3.108, 17.971], [3.881, 7.112, 15.49], [3.694, 10.14, 21.762], [4.942, 6.638, 23.346], [6.415, 6.639, 21.955], [3.694, 6.642, 21.762], [5.274, 2.98, 18.113], [8.552, 3.05, 15.378], [0.837, 8.39, 23.77], [7.889, 8.356, 19.976], [1.095, 10.093, 18.8], [9.117, 3.155, 19.663], [5.044, 4.809, 19.804], [4.85, 1.398, 20.046], [0.837, 1.388, 23.77], [1.361, 3.118, 11.758], [6.087, 4.888, 23.768], [10.288, 8.72, 15.416], [3.048, 0.742, 17.743], [1.21, 1.536, 18.452], [7.809, 3.011, 18.057], [3.806, 2.326, 16.324], [2.981, 1.985, 14.187], [7.437, 8.463, 16.242], [3.029, 8.37, 19.988], [9.604, 10.147, 13.663], [8.442, 0.382, 12.465], [5.507, 7.039, 18.7], [8.401, 0.167, 15.103], [3.16, 9.496, 14.471], [7.935, 6.498, 17.947], [3.84, 0.4, 13.598], [9.722, 8.59, 17.905], [1.255, 2.456, 13.423], [0.167, 0.784, 16.772], [5.427, 5.246, 16.665], [9.092, 5.688, 15.068], [3.038, 5.932, 17.769], [6.559, 10.132, 15.542], [2.043, 5.638, 14.045], [0.63, 9.44, 16.968]]}, "structure_after_r2SCAN": {"cell_angstrom": [10.5, 10.5, 29.0], "elements": "O Si O Si O O O O O O Si O Si O O O O Si O Si O O O Si O O Si O O O O Si Si Si O O Si O Si O O O O O O O Si Si Si O Si O Si Si O Si O O O O Si O Si Si O O O O O O Si O O Hf O O Hf Hf Hf Hf O Hf O O Hf O Hf Hf Hf Hf O Hf O O O Hf O O Hf Hf O O O O O O O O O O O Hf Hf O O O O O Hf O Hf Hf O Hf Hf O O O Hf O O O O O O O Hf O O O O O O O Ti O Hg O O O Ti O O O O O Ti O Ti O O O O Ti Hg Ti", "tags": "0111001110100100101001000110011000001110001100011101000001111011111110112112122221121222211112211221122221221212112122212112111222211211111212111111111111111111111111", "positions_angstrom": [[3.092, 1.121, 7.596], [0.506, 7.818, 11.82], [5.572, 5.85, 9.421], [5.66, 8.935, 10.673], [2.183, 6.984, 5.805], [3.866, 6.94, 7.846], [1.739, 2.391, 9.382], [10.311, 7.356, 10.422], [3.086, 0.315, 11.827], [9.058, 6.115, 8.514], [2.768, 9.633, 10.748], [5.565, 9.463, 7.438], [1.804, 0.98, 8.562], [0.62, 4.844, 9.723], [3.583, 2.873, 5.782], [0.832, 9.074, 6.443], [7.57, 3.926, 10.469], [8.568, 6.41, 7.004], [1.866, 10.223, 9.549], [7.041, 9.083, 7.999], [3.903, 4.361, 8.079], [0.618, 6.435, 12.623], [1.005, 6.893, 8.117], [4.42, 4.039, 6.565], [9.868, 6.897, 6.114], [5.595, 7.531, 11.526], [3.212, 8.977, 15.846], [9.535, 0.22, 5.435], [8.294, 2.97, 8.065], [0.162, 1.052, 13.667], [4.157, 9.112, 10.1], [8.001, 0.454, 5.968], [0.483, 0.132, 6.17], [3.167, 1.306, 5.991], [6.786, 10.088, 5.23], [8.024, 4.979, 6.381], [3.52, 6.057, 16.407], [5.664, 4.913, 11.988], [6.948, 3.898, 11.968], [7.524, 7.674, 7.246], [7.779, 2.079, 5.79], [0.487, 0.898, 7.617], [6.853, 8.846, 9.576], [8.059, 4.421, 13.011], [7.997, 10.326, 7.497], [5.934, 3.531, 6.772], [3.774, 6.914, 6.201], [8.275, 2.709, 9.654], [7.067, 0.942, 11.635], [1.972, 8.45, 11.484], [7.532, 3.424, 6.713], [2.818, 4.866, 15.515], [3.947, 5.738, 8.952], [5.308, 9.598, 5.841], [4.627, 8.132, 5.489], [0.841, 7.464, 6.593], [4.285, 0.281, 5.423], [9.79, 2.588, 10.172], [5.964, 10.256, 11.546], [10.13, 8.926, 12.618], [0.725, 3.305, 10.242], [4.343, 5.45, 5.737], [-0.004, 6.276, 9.241], [5.152, 6.062, 10.972], [7.526, 1.339, 10.113], [-0.102, 3.928, 14.243], [5.213, 0.443, 14.038], [3.499, 5.892, 10.532], [1.94, 9.073, 16.842], [1.712, 0.873, 5.358], [8.84, 4.502, 14.436], [6.498, 2.353, 12.272], [3.141, 3.521, 21.758], [5.969, 5.18, 18.396], [9.822, 5.251, 19.877], [8.342, 8.768, 23.713], [0.681, 5.153, 18.394], [9.639, 3.516, 23.341], [1.727, 8.769, 22.24], [4.391, 3.517, 23.343], [5.862, 10.517, 21.951], [6.274, 8.806, 18.166], [1.844, 1.866, 20.113], [8.391, 7.016, 21.755], [9.114, 10.222, 19.693], [8.342, 1.77, 23.713], [9.638, 7.016, 23.341], [9.64, 10.516, 23.342], [6.976, 1.767, 22.237], [8.754, 7.539, 16.33], [4.971, 10.228, 18.836], [3.342, 3.484, 19.662], [1.927, 3.519, 18.142], [8.391, 10.516, 21.756], [3.093, 8.77, 23.716], [5.896, 1.638, 18.713], [4.655, 9.518, 16.337], [3.092, 5.273, 23.717], [1.726, 5.27, 22.241], [3.318, 6.918, 19.653], [7.64, 0.409, 18.242], [0.283, 5.267, 23.763], [3.092, 1.77, 23.716], [8.342, 5.268, 23.714], [0.614, 7.019, 21.952], [-0.412, 6.595, 17.592], [8.392, 3.517, 21.755], [5.535, 8.766, 23.761], [9.724, 1.755, 19.729], [5.864, 3.516, 21.952], [7.275, 5.263, 20.044], [4.39, 10.516, 23.342], [8.264, 1.901, 16.625], [9.938, 8.504, 20.242], [5.534, 1.766, 23.764], [6.11, 1.417, 16.545], [0.613, 3.517, 21.954], [0.613, 10.519, 21.953], [6.977, 5.267, 22.238], [7.125, 2.025, 20.208], [1.726, 1.768, 22.242], [8.782, 7.031, 19.646], [1.953, 5.317, 20.076], [6.976, 8.767, 22.238], [3.032, 10.659, 19.492], [9.984, 3.478, 17.996], [3.385, 7.393, 15.482], [3.141, 10.518, 21.758], [4.39, 7.016, 23.341], [5.862, 7.016, 21.951], [3.142, 7.02, 21.757], [4.773, 3.354, 18.112], [8.192, 3.421, 15.427], [0.284, 8.767, 23.765], [7.356, 8.742, 19.926], [0.62, 10.451, 18.821], [8.603, 3.501, 19.667], [4.529, 5.17, 19.819], [4.334, 1.764, 20.023], [0.284, 1.766, 23.765], [1.199, 3.224, 11.803], [5.534, 5.266, 23.763], [9.875, 9.055, 15.356], [2.521, 1.118, 17.729], [0.713, 1.928, 18.449], [7.313, 3.365, 18.059], [3.345, 2.651, 16.33], [2.666, 2.212, 14.159], [7.048, 8.788, 16.209], [2.522, 8.734, 19.973], [9.45, 10.194, 13.752], [8.263, 0.344, 12.518], [5.014, 7.398, 18.738], [8.028, 0.502, 15.119], [2.771, 9.766, 14.477], [7.477, 6.874, 17.933], [3.498, 0.611, 13.556], [9.303, 9.005, 17.824], [0.949, 2.641, 13.484], [-0.271, 1.152, 16.795], [5.041, 5.677, 16.686], [8.81, 6.006, 15.03], [2.589, 6.244, 17.767], [6.234, 10.45, 15.485], [1.798, 5.758, 14.008], [0.246, 9.825, 17.032]]}, "run_times": ["melt and quench of 2 cells with the learned potential PET-MAD, 64 runs (166 atoms): 3,304 to 5,383 s each on 4 vCPUs (AMD EPYC, Intel Xeon).", "r²SCAN relaxation, 123 runs (166 atoms): 114 to 1,283 s each on 16 vCPUs (AMD EPYC, Intel Xeon).", "HSE06 single point, 4 runs (166 atoms): 434 to 530 s each on 16 vCPUs (AMD EPYC)."]}